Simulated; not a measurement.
{"formula": "HfCo2Pd", "space_group": "P4/mmm", "property": "plasma frequency and Fermi velocity", "method": {"name": "r²SCAN", "program": "The DFT code and BoltzTraP2 26.3.1", "known_error": "In our tests on 28 metals, its plasma frequencies missed the measured ones by 13% in the median and were mostly too high, most of all in the magnets Fe and FeSn, at 1.7 and 2.6 times the measured."}, "notes": ["BoltzTraP2 interpolated the bands from 322 irreducible k-points. The sums over the Fermi surface are at 300 K, without spin–orbit coupling. The plasma frequency is Drude's, unscreened. All electrons are taken to have one mean free path λ, which isn't calculated. Correlations that make electrons heavier are left out.", "These are the figures of the magnetic order that is given, and can change much with that order.", "The remaining notes are on the crystal's structure and ground state.", "r²SCAN puts the magnetic metals Cr, Fe and Co too low in energy beside many of their compounds, so one that has been made can seem unstable, most of all where that element is among its competing phases.", "r²SCAN can give a metal moments that are too large, or that the real one lacks, and can choose the wrong order."], "structure": {"cell": {"a": 3.799, "c": 3.871}, "sites": [["Hf", "1a", 0, 0, 0], ["Co", "2e", 0, 0.5, 0.5], ["Pd", "1c", 0.5, 0.5, 0]], "relaxed_in": "r²SCAN", "starting_structure": "a calculated one from the Alexandria database"}, "values": {"plasma_frequency_eV": 3.9, "rms_fermi_velocity_1e5_m_per_s": 3.93, "resistivity_times_mean_free_path_1e-16_ohm_m2": 15.4, "lowest_plasma_frequency_eV": 3.88, "highest_plasma_frequency_eV": 3.94, "resistivity_times_mean_free_path_along_best_axis_1e-16_ohm_m2": 14.1, "resistivity_times_mean_free_path_along_worst_axis_1e-16_ohm_m2": 16.1, "spin_polarisation_of_current_percent": -35}, "ground_state": {"method": "r²SCAN", "program": "dft", "energy_above_hull_meV_per_atom": 144, "magnetic_order": "ferromagnetic"}, "notes_on_the_results": {"notes": ["The plasma frequency is 3.88 eV in the ab plane and 3.94 along c, with a root mean square of 3.90.", "The resistivity times λ is 16.1 × 10⁻¹⁶ Ω m² in the ab plane and 14.1 along c, with a harmonic mean of 15.4.", "The mean plasma frequency is 2.22 eV for the majority spin and 3.20 eV for the minority spin, which add in squares. In these sums the two spins have 0.03 and 0.50 states per eV and atom, with root-mean-square velocities of 9.81 and 3.32 × 10⁵ m/s. With one relaxation time, the current's spin polarisation is 35%, in favour of the minority spin."]}, "run_times": {"this_property": ["r²SCAN single point with band energies, 3 runs (4 atoms, 3,888 k-points, spin-polarised): from 19 s (bands at 320 k-points) to 25 s (bands at 322 k-points) on 16 vCPUs (Intel Xeon), summing to 68 s.", "BoltzTraP2, band interpolation and Boltzmann transport, 2 runs (4 atoms): 18 s (8 bands, 135 irreducible k-points) and 25 s (9 bands, 322 irreducible k-points) on 4 vCPUs (Intel Xeon).", "Together these used 21 vCPU-minutes."]}}